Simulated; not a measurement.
{"title": "Diffusion of Ta through TiB₂, by Ti vacancies", "series": ["Guests in TiB₂, on the Ti site", "Ta in conducting borides, oxides and phosphides, on a metal's site"], "method": "Plane-wave PAW DFT in our DFT code, in a neutral periodic cell of the ideal crystal, of fixed size, at 0 K, with no zero-point energy or spin–orbit coupling. The learned potential PET-OMat-S 1.0 proposed starting structures, and gives none of the values. r²SCAN relaxed them with quicker settings: a 2×2×2 k-mesh, a smearing of 0.2 eV, coarser grids, larger cores for a host's late metals, and plane waves that fade out around 390 eV. r²SCAN's energies are single points at those structures, on a 6×6×5 mesh (interpolated from a coarser one) with that cutoff at 390 eV and a search for lower electronic and magnetic states, and are extrapolated from a smearing of 0.1 eV to none. PBEsol, RPBE and optB86b-vdW gave single points on the coarse mesh, with spin only where r²SCAN has moments and with those structures stretched to each one's own lattice, and take r²SCAN's correction for the mesh. Tantalum has 13 valence electrons.", "search": "The potential found 7 forms and tried 32 paths between them. r²SCAN then made 8 relaxations, screened the saddles that could matter by single points, and made 3 climbing-image elastic bands, from bent starts. No saddle's vibrations were calculated. The search allows one vacancy, within 5.5 Å of the guest, and at most one host atom on a wrong site, so it leaves out clusters of vacancies. This is diffusion through the perfect lattice, while in a real film grain boundaries are often much faster.", "definitions": "The migration barrier is the highest saddle of the lowest path found on which the guest can travel without end, over the defect's lowest form. The pair has to travel as a whole, so the vacancy must also get round the guest, or leave it and come back. A binding energy is positive where the two attract. The activation energies are the highest saddle over the lone guest on its site, with and without the cost of making the vacancy, and hold at low temperature while few guests are paired. But where a vacancy costs less than the binding energy, most guests on these sites are paired in equilibrium, so the one with equilibrium vacancies counts from the pair, and equals the migration barrier. Clusters aren't allowed for. A guest that prefers another sort of site has to pay that difference too. A removed host atom goes to a reservoir at either of two limits. Each is where the host meets that pure element (hexagonal close-packed Ti; α-rhombohedral B) or, if that comes first, where the other element's vacancies cost nothing. Each method has its own limits, which are named as in r²SCAN. These are outer bounds, which ignore antisites, the host's other compounds and any that the guest would form. A relaxation volume is by how much the defect would swell the crystal at a fixed shape (which the bulk modulus also assumes), and directions are on the conventional cell's three axes.", "known_errors": "Against measurements, the main method's activation energies with equilibrium vacancies, taken at a pure element's chemical potential or midway between the two and not at these records' narrower limits, were 51% off on average (2.25 eV, and at worst 101% too high, for Mo in MoSi₂) for 10 cases in TiC, ZrC, NbC, NiAl, MoSi₂, TiSi₂, CoSi₂ and TiN, and 9 were too high. That misses our mark for the values. The other functionals erred alike. The cell's size and the search's limits explain a part. The rest, which wasn't tested, is probably that real samples are off stoichiometry, and diffuse by clusters of defects or along boundaries. So diffusion in a real film may be many decades faster. The barrier wasn't checked apart from the other terms. In tests, a final mesh 1.6 times as dense moved 9 barriers by 0.01 eV on average (0.4% of their size, and 0.03 eV at most), and 21 vacancies' formation energies by 0.03 eV on average (1.4% of their size, and 0.13 eV at most). Cells of twice the size moved 14 barriers by 0.09 eV on average (3.0% of their size, and 0.39 eV at most), and 12 vacancies' formation energies by 0.07 eV on average (2.3% of their size, and 0.29 eV at most). VASP in our DFT code's place moved 7 barriers by 0.01 eV on average (0.3% of their size, and 0.02 eV at most), and 4 vacancies' formation energies by 0.01 eV on average (0.3% of their size, and 0.02 eV at most). The search can miss a lower path or form. Of 53 routes that a test searched again, twice as hard and with other potentials, 4 ended with a saddle or a resting form over 0.1 eV lower, and 2 with one that much higher, by up to 23% of the barrier. Binding energies are less sure in proportion. The denser mesh moved 7 of them by 0.03 eV on average (9% of their size, and 0.06 eV at most), and the larger cells moved 10 by 0.04 eV (10%, and 0.14 eV at most).", "host": {"name": "TiB₂", "structure": "AlB₂ type", "space_group": "P6/mmm (191)", "r²SCAN lattice constants, Å": [3.025, 3.025, 3.222], "r²SCAN bulk modulus, GPa": 263, "supercell": "192 sites, at least 12.1 Å from their images", "formation energy, eV per atom": {"r²SCAN": -1.12, "PBEsol": -1.13, "RPBE": -1.04, "optB86b-vdW": -1.1}, "r²SCAN mean Bader charges, e": {"Ti": 1.54, "B": -0.77}, "r²SCAN chemical potentials, in eV from the pure elements'": {"Ti-rich": {"Ti": 0.0, "B": -1.68}, "B-rich": {"Ti": -3.36, "B": 0.0}}}, "values": {"migration barrier, eV": {"r²SCAN": 7.69, "PBEsol": 7.78, "RPBE": 7.35, "optB86b-vdW": 7.49}, "vacancy's formation energy, eV": {"against pure Ti": {"r²SCAN": 5.19, "PBEsol": 5.6, "RPBE": 4.92, "optB86b-vdW": 5.27}, "Ti-rich": {"r²SCAN": 5.19, "PBEsol": 5.6, "RPBE": 4.92, "optB86b-vdW": 5.27}, "B-rich": {"r²SCAN": 1.82, "PBEsol": 2.21, "RPBE": 1.81, "optB86b-vdW": 1.98}}, "activation energy with equilibrium vacancies, eV": {"Ti-rich": {"r²SCAN": 12.57, "PBEsol": 13.09, "RPBE": 11.99, "optB86b-vdW": 12.48}, "B-rich": {"r²SCAN": 9.21, "PBEsol": 9.7, "RPBE": 8.88, "optB86b-vdW": 9.19}}, "binding energy of the lowest pair, eV": {"r²SCAN": 0.3, "PBEsol": 0.29, "RPBE": 0.28, "optB86b-vdW": 0.28}, "activation energy at a fixed concentration of vacancies, eV": {"r²SCAN": 7.38, "PBEsol": 7.49, "RPBE": 7.07, "optB86b-vdW": 7.2}, "r²SCAN binding energy of a pair 5.24 Å apart, partly with the quicker settings, eV": 0.12, "the path's highest hop that moves the guest": {"in which": "the guest moves 2.99 Å", "its top over the lowest pair, eV": {"r²SCAN": 7.69, "PBEsol": 7.78, "RPBE": 7.35, "optB86b-vdW": 7.49}}, "directions": "That barrier is for travel within the (0 0 1) plane or any equivalent. A vacancy that goes further than 5.5 Å from the guest wasn't tried, and might open more directions at that barrier.", "migration barrier in all three dimensions (an upper bound), eV": {"r²SCAN": 10.85, "PBEsol": 10.93, "RPBE": 10.33, "optB86b-vdW": 10.63}, "agreement": "r²SCAN, PBEsol, RPBE and optB86b-vdW put the migration barrier from 7.35 to 7.78 eV, a spread of 6% of r²SCAN's value."}, "rates": {"about": "Each is log₁₀ of a rate in s⁻¹, as ν exp(−E/kT) with that functional's energy. ν is 4.8 THz, the frequency in a sine-shaped well of the limiting hop's r²SCAN height, length and mass. That leaves out the entropy and the number of equivalent hops, which can add two or more decades, and an error of 0.1 eV is 0.75 decades at 400 °C.", "one pair's passages over the highest saddle": {"100 °C": {"r²SCAN": -91.2, "PBEsol": -92.4, "RPBE": -86.7, "optB86b-vdW": -88.5}, "400 °C": {"r²SCAN": -44.9, "PBEsol": -45.5, "RPBE": -42.4, "optB86b-vdW": -43.4}, "800 °C": {"r²SCAN": -23.4, "PBEsol": -23.8, "RPBE": -21.9, "optB86b-vdW": -22.5}}}, "the lowest form, in r²SCAN": {"form": "The guest is on a site of Ti, 0.02 Å from its centre. Empty site: Ti (3.0 Å from the guest).", "guest's nearest atoms' distances, Å": {"B": [2.37, 2.37, 2.37, 2.37, 2.4, 2.4, 2.4, 2.4, 2.41, 2.41, 2.41, 2.41], "Ti": [3.01, 3.01, 3.03, 3.03, 3.04]}, "guest's Bader charge, e": 1.58, "guest's Bader volume, Å³": 11.5, "guest's moment, μB": 0.0, "relaxation volume, Å³": -0.2, "atoms around the guest (x y z from it, Å)": "B 1.52 -0.87 1.60; B 1.52 -0.87 -1.60; B 1.52 0.87 1.60; B 1.52 0.87 -1.60; B -0.01 1.75 -1.63; B -0.01 1.75 1.63; B -0.01 -1.75 1.63; B -0.01 -1.75 -1.63; B -1.54 -0.88 1.63; B -1.54 -0.88 -1.63; B -1.54 0.88 -1.63; B -1.54 0.88 1.63; Ti 1.50 -2.60 0.00; Ti 1.50 2.61 0.00; Ti -1.53 2.62 0.00; Ti -1.53 -2.62 0.00; Ti -3.04 0.00 0.00; Ti -0.01 0.00 -3.22; Ti -0.01 0.00 3.22"}, "the highest saddle, in r²SCAN": {"on a hop in which": "the guest moves 2.99 Å", "guest's nearest atoms' distances, Å": {"B": [2.13, 2.13, 2.14, 2.14, 2.76, 2.77, 2.77, 2.77], "Ti": [2.66, 2.7]}, "guest's Bader charge, e": 1.43, "guest's Bader volume, Å³": 13.6, "guest's moment, μB": 0.0, "relaxation volume, Å³": 6.1, "atoms around the guest (x y z from it, Å)": "B 0.00 0.90 -1.93; B 0.00 0.90 1.93; B 0.00 -0.96 1.92; B 0.00 -0.96 -1.92; Ti 0.00 2.66 0.00; Ti 0.00 -2.70 0.00; B -1.49 1.68 -1.60; B -1.49 1.68 1.61; B 1.49 1.68 -1.61; B 1.49 1.68 1.61; B 1.50 -1.74 -1.61; B 1.50 -1.74 1.61; B -1.50 -1.74 -1.61; B -1.50 -1.74 1.61"}, "path": {"about": "Energies here are r²SCAN's with the quicker settings, over form A, which is the lowest with the final ones. These hops can be repeated without end, and each round advances the guest by 1.51 Å along [0 1 0] on average.", "forms": {"A": {"energy, eV": 0.0, "form": "The guest is on a site of Ti, 0.02 Å from its centre. Empty site: Ti (3.0 Å from the guest)."}, "B": {"energy, eV": 0.18, "form": "The guest is on a site of Ti, 0.01 Å from its centre. Empty site: Ti (5.2 Å from the guest)."}}, "hops": [{"from": "A", "to": "B", "in which": "an atom of Ti moves 2.99 Å", "top, eV": 6.11}, {"from": "B", "to": "A", "in which": "an atom of Ti moves 2.99 Å", "top, eV": 6.11}, {"from": "A", "to": "A", "in which": "the guest moves 2.99 Å", "top, eV": 7.65}]}, "run_times": ["r²SCAN relaxation of the perfect supercell, in our DFT code (192 atoms): 76 s on 16 vCPUs (AMD EPYC).", "r²SCAN single points at the full cutoff, on the fine mesh with a search for lower electronic states, and on the coarse mesh, in our DFT code, 7 runs (191 to 192 atoms): 575 to 1,207 s each on 16 vCPUs (AMD EPYC, Intel Xeon).", "single points in PBEsol, RPBE, optB86b-vdW, in our DFT code, 4 runs (191 to 192 atoms): 136 to 653 s each on 8 vCPUs (AMD EPYC).", "relaxations of a reference crystal or molecule in each functional, in our DFT code, 8 runs (1 to 36 atoms): 5 to 49 s each on 8 vCPUs (AMD EPYC).", "a search for forms and paths with the learned potential PET-OMat-S 1.0, which only proposes structures (191 atoms): 649 s on 8 vCPUs (Intel Xeon).", "a stretch of the search for the lowest path, which is many r²SCAN relaxations and elastic bands, in our DFT code, 2 runs (191 atoms): 478 to 3,488 s each on 16 vCPUs (AMD EPYC, Intel Xeon).", "a search for single sites' forms with the learned potential PET-OMat-S 1.0, which only proposes structures, 2 runs (191 to 192 atoms): 94 to 612 s each on 4 vCPUs (AMD EPYC).", "r²SCAN relaxations of one site, in our DFT code, 2 runs (191 to 192 atoms): 74 to 198 s each on 8 vCPUs (AMD EPYC)."]}